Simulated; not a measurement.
{"formula": "Cs6Au2HCl3", "space_group": "C2/m", "property": "spin–orbit splittings at the band edges", "method": {"name": "r²SCAN with spin–orbit coupling", "program": "dft", "known_error": "In our tests on 11 semiconductors with no atom heavier than tellurium, r²SCAN's split-off energies were typically 5% under the measured ones (in Carrier and Wei, arXiv:cond-mat/0403409), while its gaps are usually too narrow, and its spin splittings have had only one test against measurement (Sakano et al., arXiv:1205.3005)."}, "notes": ["The bands, and so the gap, were made self-consistent with spin–orbit coupling, with no atom moved.", "The crystal has an inversion, which with time reversal keeps every level twofold, so no band's spins are split.", "Coordinates of k are in the reciprocal axes of the conventional cell.", "The remaining notes are on the crystal's structure and ground state.", "In our tests on compounds of Rh, Ir, Pd, Pt or Au with oxygen or a halogen, the gap in r²SCAN+rVV10 was typically 30 to 50% narrower than HSE06's, which may itself be too wide."], "values": {"r²SCAN_gap_without_the_coupling_eV": 2.78, "r²SCAN_gap_with_the_coupling_eV": 2.72, "valence_top_at": "zone-boundary point k = (0, 0, 0.5)", "conduction_bottom_at": "zone-boundary point k = (0, 0, 0.5)", "valence_spin_splitting_meV": 0, "valence_spin_splitting_coefficient_α_eV_Å": 0, "conduction_spin_splitting_meV": 0, "conduction_spin_splitting_coefficient_α_eV_Å": 0}, "structure": {"cell": {"a": 8.466, "b": 14.643, "c": 8.505, "beta": 109.44}, "sites": [["Cs", "4i", 0.2281, 0, 0.748], ["Cs", "8j", 0.24, 0.1573, 0.2497], ["Au", "4g", 0, 0.3351, 0], ["H", "2a", 0, 0, 0], ["Cl", "2d", 0, 0.5, 0.5], ["Cl", "4h", 0, 0.1736, 0.5]], "relaxed_in": "r²SCAN+rVV10", "starting_structure": "a calculated one from the Alexandria database"}, "ground_state": {"method": "r²SCAN+rVV10", "program": "dft", "energy_above_hull_meV_per_atom": 70, "magnetic_order": "none"}, "notes_on_the_results": {"notes": ["Without the coupling, neither edge is a threefold level that lies clear of the other bands, so no split-off energy is given."]}, "run_times": {"this_property": ["r²SCAN single point, 2 runs (12 atoms): 13 s (3×3×3 k-mesh) and 33 s (84 k-points) on 4 vCPUs (Intel Xeon).", "r²SCAN single point with band energies (12 atoms, 3×3×3 k-mesh, bands at 51 k-points): 7 s on 16 vCPUs (AMD EPYC).", "r²SCAN single point with band energies (12 atoms, 3×3×3 k-mesh, bands at 25 k-points): 32 s on 4 vCPUs (Intel Xeon).", "r²SCAN+SOC single point with band energies (12 atoms, 3×3×3 k-mesh, with a search for the band edges over many further k-points): 20 s on 16 vCPUs (Intel Xeon).", "Together these used 12 vCPU-minutes."]}}